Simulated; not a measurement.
{"formula": "Y5Ge0.75Ga2.25", "space_group": "P6_3/mcm", "property": "random alloy", "of": {"alloy": "Y5(Ge1-xGax)3", "x": 0.75}, "method": {"name": "r²SCAN on a special quasirandom cell of 64 atoms, at 0 K and without the entropy of mixing", "program": "The DFT code, and icet 4.0 for the arrangement", "known_error": "We have no test on such alloys, and in our tests on eight alloys of two metals, the mixing energy missed the measured or fitted one by 17 meV per atom on average, and by 48 in Cu–Au."}, "notes": ["The distances are means over each shared site's 7 nearest atoms.", "The formation energy is relative to hcp Y (ferromagnetic in r²SCAN, unlike the real metal; the moments lower that metal by about 40 meV per Y atom), α-Ga and diamond Ge."], "structure": {"cell": {"a": 8.539, "c": 6.602}, "sites": [["Y", "4d", "1/3", "2/3", 0], ["Y", "6g", 0.2434, 0, 0.25], [{"Ge": 0.25, "Ga": 0.75}, "6g", 0.5991, 0, 0.25]], "relaxed_in": "r²SCAN", "starting_structure": "one between the relaxed Y5Ge3 and Y5Ga3, both begun in the structure of Y5Ge3, which is a calculated one from the Materials Project"}, "values": {"mixing_energy_meV_per_atom": -13.6, "interaction_parameter_eV_per_shared_site": -0.194, "formation_energy_eV_per_atom": -0.683, "net_spin_moment_μB_per_atom": 0.03, "density_g_per_cm3": 5.23, "volume_Å3_per_atom": 26.05, "volume_above_vegards_law_percent": -0.5, "mean_nearest_neighbour_distances_Å": {"Y–Ge": 3.06, "Y–Ga": 3.07}}, "ground_state": {"method": "r²SCAN", "program": "dft", "energy_above_hull_meV_per_atom": 10}, "notes_on_the_results": {"notes": ["By a learned potential, Y5Ga3 would distort in this structure and gain 19 meV per atom. Its energy and volume leave that out, while the alloy's cell was free to distort, so the mixing energy may be too low, and the departure from Vegard's law may be the distortion's.", "Among measured and predicted phases the hull is of Y3Ga2 (I4/mcm), Y5GaGe2 (C2/m) and Y, and lies 24 meV per atom below the end members in this structure, from which the mixing energy is taken.", "The mixing energy takes the end members on the cell's own k-points, and would be −13.7 meV per atom with them on their usual meshes. In our tests on small cells of metals, the k-points left errors of up to 4 meV per atom in the mixing energy.", "The cell's spins were started in the ferromagnetic order that was found for Y5Ga3. No other start was tried, so a lower state may exist, and a real alloy's spins may be disordered. The mixing energy is taken from each end member's own lowest state, which for Y5Ge3 has no moments.", "The structure is the supercell's average, in Y5Ge3's symmetry, and the atoms lie up to 0.44 Å from its sites. A learned potential took the relaxation's first steps, and DFT finished it."]}, "run_times": {"this_property": ["r²SCAN single point, 11 runs: from 9 s (16 atoms, 150 k-points, light settings) to 6.8 min (32 atoms, 75 k-points, spin-polarised, light settings) on 4 vCPUs, summing to 13 min.", "r²SCAN relaxation (16 atoms, 150 k-points, 4 steps): 14 s on 4 vCPUs (AMD EPYC 9R45).", "r²SCAN single point with band energies (16 atoms, 150 k-points, bands at 68 k-points): 26 s on 4 vCPUs (Intel Xeon 6975P-C).", "The learned potential PET-MAD, first guess at the structure, which DFT may not use (16 atoms): 7 s on 4 vCPUs (AMD EPYC).", "r²SCAN single point, 5 runs (16 atoms): from 19 s (96 k-points, light settings) to 68 s (96 k-points, spin-polarised, light settings) on 4 vCPUs (Intel Xeon), summing to 4.0 min.", "r²SCAN single point, 9 runs: from 23 s (16 atoms, 96 k-points, spin-polarised, light settings) to 52 min (64 atoms, 72 k-points, spin-polarised) on 16 vCPUs, summing to 62 min.", "r²SCAN relaxation, 3 runs: from 22 s (16 atoms, 288 k-points, 5 steps) to 53 min (64 atoms, 32 k-points, spin-polarised, 7 steps) on 16 vCPUs (Intel Xeon), summing to 54 min.", "r²SCAN single point with band energies (16 atoms, 288 k-points, bands at 68 k-points, spin-polarised): 74 s on 16 vCPUs (Intel Xeon).", "The learned potential PET-OMat, relaxations of the shaken end members, with the choice of their supercell (64 atoms): 41 s on 4 vCPUs (AMD EPYC).", "icet and the learned potential PET-OMat, search for a special quasirandom structure, and its relaxation to start DFT from (64 atoms): 55 s on 4 vCPUs (Intel Xeon).", "Together these used 32 vCPU-hours.", "Its runs, timed or not, include those on its pure end members."]}}